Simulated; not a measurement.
{"formula": "Tl3LaY2S6", "space_group": "C2/m", "property": "Bader charges", "method": {"name": "r²SCAN+rVV10, with Bader's analysis of the density", "program": "our DFT code", "known_error": "In our tests on over 100 crystals, our DFT code's and VASP's mean charges of an element differed by 0.01 e in the median, and by about 0.3 e at most, in perchlorates, where our DFT code's match a calculation with all the electrons."}, "notes": ["A Bader charge is not an oxidation state: in a salt it's usually smaller, and in an alloy it also counts how the atoms share the space.", "Our own script averages the atoms' charges, and gives any maximum of the density on a bond between two like atoms of a non-metal or metalloid to those atoms.", "The values leave out spin–orbit coupling.", "The remaining notes are on the crystal's structure and ground state.", "The gap in r²SCAN+rVV10 is typically 20 to 30% too narrow, by our tests.", "With spin–orbit coupling a gap in r²SCAN+rVV10 is usually too narrow, so it needn't be nearer the real one than the gap without."], "values": {"mean_charges_e": {"Tl": 0.61, "La": 1.9, "Y": 2.02, "S": -1.29}, "mean_basin_volumes_Å3": {"Tl": 30.1, "La": 20.9, "Y": 14.6, "S": 30.1}}, "structure": {"cell": {"a": 7.073, "b": 12.24, "c": 7.788, "beta": 107.58}, "sites": [["Tl", "2a", 0, 0, 0], ["Tl", "4g", 0, 0.3352, 0], ["La", "2d", 0, 0.5, 0.5], ["Y", "4h", 0, 0.1666, 0.5], ["S", "4i", 0.2205, 0, 0.7006], ["S", "8j", 0.2413, 0.3266, 0.7039]], "relaxed_in": "r²SCAN+rVV10", "starting_structure": "a calculated one from the Alexandria database"}, "ground_state": {"method": "r²SCAN+rVV10", "program": "our DFT code", "energy_above_hull_meV_per_atom": 10, "magnetic_order": "none"}, "run_times": {"this_property": ["Our DFT code, r²SCAN+rVV10 single point with Bader charges (12 atoms, 135 k-points): 12 s on 16 vCPUs (Intel Xeon)."]}}